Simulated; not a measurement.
{"formula": "CaPt3Ga2", "space_group": "P6/mmm", "property": "surface energy and work function", "of": {"face": "(1 0 -1 0)", "terminations": ["half a plane of Ga, with 2 Pt at 0.81 Å beneath it as cut", "half a plane of Ga, with CaPt at 1.62 Å beneath it as cut"]}, "method": {"name": "r²SCAN on a slab", "program": "dft", "known_error": "In our r²SCAN tests, work functions were 0.2 eV too low on average and up to 0.7 (37 faces of 16 crystals), and five elements' mean surface energies within 21% of measurement; compounds' are untested."}, "notes": ["The surface stress is rough: in our test on one face of a metal, it went from 0.8 to 1.9 N/m with the mesh and the thickness.", "The cut leaves half of one plane on each side, and a face that ends in a whole plane can have very different values.", "The cut breaks 18.2 Ca–Pt (3.42 Å), 13.6 Pt–Ga (2.55 Å), 11.3 Ca–Ga (3.23 Å) and 9.1 Pt–Pt (2.80 Å) bonds per nm², for the two new faces together.", "The slab's two sides differ, so its energy and stress are their means, and any pair of numbers is in the order of the terminations.", "The slab is bare and stoichiometric. A learned potential (PET-OMat) chose its cut and starting positions, from which r²SCAN relaxed it, with its middle held. A reconstruction may have been missed, and no other thickness was tried.", "The values leave out spin–orbit coupling."], "structure": {"cell": {"a": 5.597, "c": 3.936}, "sites": [["Ca", "1a", 0, 0, 0], ["Pt", "3g", 0.5, 0, 0.5], ["Ga", "2c", "1/3", "2/3", 0]], "relaxed_in": "r²SCAN", "starting_structure": "a calculated one from the Open Quantum Materials Database", "slab": {"atoms": 36, "thickness_A": 14.5, "surface_cell": {"a": 6.84, "b": 6.84, "gamma": 70.2}}}, "values": {"mean_surface_energy_J_per_m2": 1.46, "work_function_eV": [4.81, 4.04], "mean_tensile_surface_stress_averaged_over_directions_N_per_m": 1.4, "outer_atoms_move_out_from_slab_middle_A": [{"Ga": 0.02}, {"Ga": -0.22}]}, "ground_state": {"method": "r²SCAN", "program": "dft", "energy_above_hull_meV_per_atom": 0, "magnetic_order": "none"}, "notes_on_the_results": {"notes": ["Another cut of this face gives 1.51 J/m², as the mean of its two sides.", "Another cut of this face gives 1.59 J/m²."]}, "run_times": {"this_property": ["The learned potential PET-OMat, first guess at the structure, which DFT may not use (6 atoms): 10 s on 4 vCPUs (AMD EPYC).", "The learned potential PET-OMat, screening and relaxations of candidate slabs, 3 runs (at most 112 atoms): from 37 s (1 face) to 4.0 min (11 faces) on 16 vCPUs, summing to 5.8 min.", "r²SCAN relaxation in a fixed cell, 7 runs (cell with vacuum): from 20 s (18 atoms, 70 k-points, 5 steps) to 2.9 min (60 atoms, 16 k-points, 5 steps) on 16 vCPUs, summing to 7.5 min.", "r²SCAN single point, 10 runs: from 20 s (18 atoms, 140 k-points, cell with vacuum) to 2.6 min (48 atoms, 60 k-points, cell with vacuum) on 16 vCPUs, summing to 13 min.", "r²SCAN single point, 3 runs (6 atoms): from 17 s (1,700 k-points) to 1.7 min (1,920 k-points) on 4 vCPUs (Intel Xeon), summing to 3.0 min.", "Together these used 7.1 vCPU-hours.", "These runs were for 7 cuts of its faces together."]}}